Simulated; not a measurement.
{"formula": "SrPbZn2O2S2", "space_group": "P3m1", "property": "refractive index and optical absorption", "method": {"name": "r²SCAN by independent particles, moved to HSE06's gap, without excitons, local fields, phonons or spin–orbit coupling", "program": "dft", "known_error": "In our tests on 54 crystals with direct gaps over 1.2 eV, it missed the refractive index measured below the gap by 3% on average, while Abbe numbers were about a quarter too high, and absorption near the edge was often only half the measured."}, "notes": ["Local fields would lower the index and the absorption most for light polarised perpendicular to its layers. In our tests on four layered semiconductors, that index less the one within the layers was 0.2 to 0.6 too high, so a large birefringence may be half the real one, and a small one many times too small or of the wrong sign.", "The onsets share the error of HSE06's gap. In our tests on 56 compounds of Tl, Pb or Bi, HSE06 without spin–orbit coupling missed the measured gap by 0.5 eV on average, and was usually too wide.", "The remaining notes are on the crystal's structure and ground state.", "The gap in r²SCAN is typically 20 to 30% too narrow, by our tests.", "With spin–orbit coupling a gap in r²SCAN is usually too narrow, so it needn't be nearer the real one than the gap without."], "caution": "Some of these results are doubtful; see the notes after them.", "structure": {"cell": {"a": 3.868, "c": 11.895}, "sites": [["Sr", "1a", 0, 0, 0], ["Pb", "1b", "1/3", "2/3", 0.4948], ["Zn", "1c", "2/3", "1/3", 0.2257], ["Zn", "1c", "2/3", "1/3", 0.7344], ["O", "1c", "2/3", "1/3", 0.0659], ["O", "1c", "2/3", "1/3", 0.5731], ["S", "1a", 0, 0, 0.2961], ["S", "1b", "1/3", "2/3", 0.8049]], "relaxed_in": "r²SCAN", "starting_structure": "a calculated one from the Open Quantum Materials Database"}, "values": {"refractive_index_at_long_wavelengths": 2.3, "electronic_permittivity": 5.27, "refractive_index_at_589_nm": 2.41, "refractive_index_at_589_nm_by_polarisation": {"across c": 2.46, "along c": 2.33}, "birefringence_at_long_wavelengths": 0.109, "birefringence_at_589_nm": 0.128, "abbe_number": 14, "onset_of_direct_absorption_at_1_per_μm_eV": 3.39, "onset_above_band_gap_eV": 0.07, "onset_of_direct_absorption_at_10_per_μm_eV": 4.09, "direct_absorption_at_589_nm_per_μm": 0, "efficiency_of_an_ideal_solar_cell_0.5_μm_thick_by_direct_absorption_percent": 1.7}, "ground_state": {"method": "r²SCAN", "program": "dft", "energy_above_hull_meV_per_atom": 41, "magnetic_order": "none"}, "notes_on_the_results": {"notes": ["Every transition is moved up by 0.61 eV, which makes the least direct gap 3.37 eV, as in HSE06. The band gap in HSE06 is 3.32 eV, and without phonons nothing is absorbed between the two.", "The transition across r²SCAN's least direct gap, at A, is allowed: its Kane energy 2|p|²/m is 7.16 eV, as a mean over polarisations (8.5 across c and 4.5 along c). That is summed over the 3 transitions within about 0.03 eV of the lowest.", "The polarisations' onsets lie close together: their spread, from where one reaches 1 per μm to where all do, is 0.02 eV.", "Up to 10 eV, the mean ε₂, smoothed by 0.1 eV, has peaks of 8.0 at 4.3 eV, 6.5 at 5.5 eV, 7.2 at 6.2 eV and 7.4 at 7.5 eV.", "Spin–orbit coupling, which is left out, narrows the least direct gap by 0.18 eV, and may move the onsets by as much."]}, "run_times": {"this_property": ["HSE06 single point with band energies (8 atoms, 72 k-points, bands at 1 k-point): 51 s on 16 vCPUs (Intel Xeon).", "r²SCAN single point with independent-particle optics (8 atoms, 144 k-points, 72 bands, k·p interpolation between the k-points): 65 s on 4 vCPUs (Intel Xeon).", "r²SCAN single point with independent-particle optics (8 atoms, 144 k-points, 1 k-point for the optics, 20 empty bands): 32 s on 4 vCPUs (Intel Xeon).", "Together these used 20 vCPU-minutes."]}}